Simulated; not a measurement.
{"material": "LaSn₃ on ZnO(10-10)", "family": "contacts to zinc oxide and gallium oxide", "design": {"semiconductor": "ZnO", "face": "(10-10)", "contact": "LaSn3"}, "name": "LaSn₃ on ZnO(10-10)", "semiconductor": "ZnO", "semiconductor_face": "(10-10)", "contact": "LaSn3", "contact_structure": "relaxed from COD 5910073", "contact_space_group": "Pm-3m", "spin": "none, so any magnetic order is left out", "terminating_element": null, "segregated_element": null, "method": "Periodic cells of alternating semiconductor and contact, each with two interfaces and its own orientation of the contact, which takes the strain. The learned potential PET-MAD chose each cell's endings and arrangement. Our DFT code then relaxed all but the semiconductor's middle in r²SCAN (PAW, 480 eV). A barrier joins r²SCAN's Fermi level to the bulk's HSE06 band edges through the electrostatic potential in that middle, with spin–orbit coupling in the valence edge. It and the interface energy are means of the cell's two interfaces. The interface energy is against the bulk semiconductor and the strained contact, whose strain energy is the learned potential's, at the chemical potentials given, which are in the middle of any range that is left free, and against the pure element for any added atoms. That with no reservoir has each cell at the potentials that favour it least, of those that the two crystals allow. A relaxation has settled once its forces are under 0.12 eV/Å and the next step promises under 0.03 eV, or once they are under 0.35 eV/Å and two steps have gained under 0.03 eV.", "check_against_measurements": {"summary": "This method failed its comparison with measurements on such contacts. Against published electron barriers of 28 contacts on ZnO and β-Ga₂O₃, it was 0.57 eV off (root mean square), and 0.28 eV too low on average. The difference between two contacts was 0.75 eV off, which is worse than the 0.25 eV of predicting none, as it makes barriers vary with the metal far more than measured ones do. Compounds and interface energies are unchecked. That comparison came before the search was made to favour stoichiometric faces, and a rerun of most of its cases was still worse than predicting none. The calculated gaps of ZnO and β-Ga₂O₃ are only 2.50 and 4.19 eV, against a measured 3.35 (as quoted in Allen's thesis, University of Canterbury, 2008) and 4.88 (as quoted by Mock et al., Physical Review B 96, 245205, 2017), so hole barriers are probably too low. So these values are this method's, and aren't known to be a real contact's.", "properties": {}}, "notes": ["every interface is clean and at 0 K; the search lets the outer 3 to 4 Å of each crystal mix, which for a reactive metal can take up most or all of the contact, as that may be only 11 Å thick", "the search is short and can miss the lowest arrangement, and the barriers have no image lowering or band bending", "the k-mesh is shifted to leave out the zone's centre, so states at a band's very edge aren't sampled; a negative barrier means that the Fermi level lies in the band, and its size is rough", "VASP supplied the band edges' small steps from the k-mesh to the true extrema, and the spin–orbit shift", "in choosing the cells, any more or less O than a stoichiometric face has was priced at whichever end of the semiconductor's range of chemical potentials favours it least"], "caution": "Some of these results are doubtful; see the notes after them.", "electron_barrier_eV": -0.21, "hole_barrier_eV": 2.71, "hse06_band_gap_eV": 2.5, "interface_energy_J_per_m2": -0.87, "interface_energy_with_no_reservoir_J_per_m2": 0.43, "values_are": "means over the cells", "cells_without_a_result": 0, "barrier_standard_error_eV": 0.27, "barrier_standard_error_is": "from the 0.27 eV by which such a contact's cells usually scatter", "chemical_potentials_against_the_elements_eV": {"Zn": -1.64, "O": -1.64, "La": -1.31, "Sn": -0.44}, "cells": [{"contact_face": "(100)", "contact_strains_percent": [2.7, -4.5], "area_angstrom2": 67.7, "formula": "La14O63Sn28Zn60", "electron_barrier_eV": -0.21, "hole_barrier_eV": 2.71, "interface_energy_J_per_m2": -0.87, "rough_electron_barriers_at_the_semiconductors_upper_and_lower_faces_from_the_field_in_its_middle_eV": [-0.43, 0.0], "k_mesh": [4, 4, 1], "largest_force_eV_per_angstrom": 0.07, "relaxation_settled": true, "thickest_mixed_layer_angstrom": 0.2, "contact_atoms": 42, "contact_atoms_over_3.6_angstrom_from_the_semiconductors": 30, "structure_from_the_learned_potential": {"lattice_angstrom": [[-6.478, 0.0, 0.0], [-3.239, -10.451, 0.0], [-2.848, -2.173, 39.342]], "species": ["Sn", "Sn", "Sn", "Sn", "Sn", "Sn", "La", "Sn", "La", "O", "O", "La", "La", "O", "Zn", "Zn", "O", "O", "Zn", "Zn", "O", "O", "Zn", "Zn", "Zn", "Zn", "O", "O", "O", "O", "Zn", "Zn", "O", "O", "O", "O", "Zn", "Zn", "Zn", "Zn", "Zn", "O", "Zn", "O", "Zn", "O", "Zn", "O", "Zn", "O", "Zn", "O", "Zn", "O", "Zn", "O", "Zn", "O", "Zn", "O", "Zn", "O", "Zn", "O", "Zn", "O", "Zn", "O", "Zn", "O", "Zn", "O", "Zn", "O", "Zn", "O", "Zn", "O", "Zn", "O", "Zn", "O", "Zn", "O", "Zn", "O", "Zn", "O", "Zn", "O", "Zn", "O", "Zn", "O", "Zn", "O", "Zn", "O", "Zn", "O", "Zn", "O", "Zn", "O", "Zn", "Zn", "Zn", "Zn", "O", "O", "O", "O", "O", "Zn", "Zn", "O", "Zn", "O", "Zn", "O", "Zn", "Zn", "Zn", "O", "O", "O", "O", "Zn", "O", "O", "O", "La", "Zn", "Zn", "O", "La", "La", "Sn", "La", "Sn", "Sn", "Sn", "Sn", "Sn", "Sn", "Sn", "Sn", "La", "La", "La", "Sn", "Sn", "Sn", "Sn", "Sn", "Sn", "Sn", "Sn", "Sn", "La", "La", "La", "Sn", "Sn", "Sn"], "cartesian_positions_angstrom": [[-6.54, -9.576, -14.514], [-3.234, -2.354, -14.542], [-6.47, -2.343, -14.55], [-3.137, -9.568, -14.519], [-6.552, -5.46, -14.246], [-3.141, -5.458, -14.232], [-4.858, -7.689, -12.334], [-1.613, -2.194, -11.829], [-4.856, -3.462, -11.833], [-6.798, -7.758, -11.099], [-2.918, -7.753, -11.097], [-8.096, -5.79, -10.97], [-8.1, -9.839, -10.965], [-4.857, -1.926, -10.231], [-1.626, -0.313, -10.058], [-4.861, -5.774, -9.627], [-6.448, -4.65, -9.496], [-3.266, -4.657, -9.497], [-3.091, -2.586, -9.374], [-6.618, -2.582, -9.373], [-3.297, -9.856, -9.283], [-6.426, -9.855, -9.278], [-3.662, -7.92, -9.212], [-6.057, -7.922, -9.214], [-6.515, -5.216, -7.475], [-3.202, -5.218, -7.475], [-3.23, -2.037, -7.501], [-6.485, -2.035, -7.499], [-3.189, -7.206, -7.452], [-6.53, -7.205, -7.453], [-3.252, -0.054, -7.403], [-6.468, -0.053, -7.407], [-4.858, -4.627, -6.594], [-1.62, -4.593, -6.551], [-4.859, -9.82, -6.537], [-8.099, -9.856, -6.517], [-4.858, -2.643, -6.552], [-1.619, -2.618, -6.516], [-4.86, -7.834, -6.504], [-8.097, -7.881, -6.492], [-1.62, -5.225, -4.645], [-8.097, -7.198, -4.668], [-4.858, -5.21, -4.666], [-4.858, -7.19, -4.675], [-8.097, -10.469, -4.627], [-4.858, -1.998, -4.706], [-4.858, -10.443, -4.646], [-1.619, -1.973, -4.682], [-3.239, -7.831, -3.74], [-3.239, -9.811, -3.74], [-6.478, -7.831, -3.74], [-6.478, -9.811, -3.74], [-6.478, -2.605, -3.74], [-6.478, -4.585, -3.74], [-3.239, -2.605, -3.74], [-3.239, -4.585, -3.74], [-6.478, -5.218, -1.87], [-6.478, -7.198, -1.87], [-3.239, -5.218, -1.87], [-3.239, -7.198, -1.87], [-6.478, -10.444, -1.87], [-3.239, -1.973, -1.87], [-3.239, -10.444, -1.87], [-6.478, -1.973, -1.87], [-8.097, -7.831, -0.935], [-8.097, -9.811, -0.935], [-4.858, -7.831, -0.935], [-4.858, -9.811, -0.935], [-4.858, -2.605, -0.935], [-4.858, -4.585, -0.935], [-1.619, -2.605, -0.935], [-1.619, -4.585, -0.935], [-4.858, -5.218, 0.935], [-4.858, -7.198, 0.935], [-1.619, -5.218, 0.935], [-8.097, -7.198, 0.935], [-4.858, -10.444, 0.935], [-1.619, -1.973, 0.935], [-8.097, -10.444, 0.935], [-4.858, -1.973, 0.935], [-6.478, -7.831, 1.87], [-6.478, -9.811, 1.87], [-3.239, -7.831, 1.87], [-3.239, -9.811, 1.87], [-3.239, -2.605, 1.87], [-3.239, -4.585, 1.87], [-6.478, -2.605, 1.87], [-6.478, -4.585, 1.87], [-3.239, -5.218, 3.74], [-3.239, -7.198, 3.74], [-6.478, -5.218, 3.74], [-6.478, -7.198, 3.74], [-3.239, -10.444, 3.74], [-6.478, -1.973, 3.74], [-6.478, -10.444, 3.74], [-3.239, -1.973, 3.74], [-4.859, -7.841, 4.645], [-4.858, -9.824, 4.707], [-8.096, -7.84, 4.613], [-8.098, -9.814, 4.667], [-1.62, -2.592, 4.665], [-1.625, -4.572, 4.674], [-4.858, -2.623, 4.646], [-4.852, -4.602, 4.702], [-4.859, -0.042, 6.473], [-1.66, -5.234, 6.497], [-4.816, -5.259, 6.539], [-1.618, -0.02, 6.548], [-8.09, -7.208, 6.491], [-4.847, -2.013, 6.56], [-4.858, -7.245, 6.561], [-1.635, -2.001, 6.594], [-6.484, -4.61, 7.386], [-3.197, -7.868, 7.385], [-6.512, -7.863, 7.399], [-6.506, -9.844, 7.47], [-6.476, -2.639, 7.453], [-3.21, -9.855, 7.485], [-3.246, -2.692, 7.474], [-3.224, -4.659, 7.576], [-6.574, -5.215, 9.176], [-3.448, -0.177, 9.222], [-6.258, -0.176, 9.257], [-3.121, -7.226, 9.266], [-6.577, -7.219, 9.315], [-6.385, -2.14, 9.408], [-3.375, -2.162, 9.424], [-3.142, -5.22, 9.483], [-1.63, 0.019, 10.031], [-4.954, -4.909, 10.303], [-8.072, -9.789, 10.385], [-4.806, -8.216, 10.418], [-4.894, -2.914, 10.402], [-8.103, -7.728, 10.451], [-1.479, -4.563, 10.489], [-1.658, -2.201, 10.987], [-6.375, -5.402, 12.236], [-3.074, -6.714, 12.765], [-7.822, -9.741, 12.862], [-4.709, -2.627, 13.091], [-4.582, -9.893, 13.33], [-2.684, -4.405, 14.668], [-6.084, -7.732, 15.007], [-2.86, -1.197, 15.18], [-6.056, -4.375, 15.289], [-6.167, -1.117, 15.262], [-3.0, -8.153, 15.273], [-4.366, -6.24, 17.536], [-1.271, -2.68, 17.728], [-7.7, -9.73, 17.536], [-7.613, -6.236, 17.699], [-4.501, -2.757, 17.818], [-4.482, -9.713, 17.748], [-6.066, -7.996, 19.979], [-2.807, -4.614, 19.99], [-6.087, -0.83, 20.097], [-6.04, -4.592, 19.946], [-2.872, -0.856, 20.129], [-2.807, -7.994, 19.998], [-4.465, -6.281, 22.348], [-1.188, -2.837, 22.222], [-7.694, -9.51, 22.553], [-7.7, -6.19, 22.446], [-4.429, -2.639, 22.408], [-4.451, -9.755, 22.88]]}, "structure_relaxed_in_r2scan": {"lattice_angstrom": [[-6.478, 0.0, 0.0], [-3.239, -10.451, 0.0], [-2.809, -2.361, 39.638]], "species": ["Sn", "Sn", "Sn", "Sn", "Sn", "Sn", "La", "Sn", "La", "O", "O", "La", "La", "O", "Zn", "Zn", "O", "O", "Zn", "Zn", "O", "O", "Zn", "Zn", "Zn", "Zn", "O", "O", "O", "O", "Zn", "Zn", "O", "O", "O", "O", "Zn", "Zn", "Zn", "Zn", "Zn", "O", "Zn", "O", "Zn", "O", "Zn", "O", "Zn", "O", "Zn", "O", "Zn", "O", "Zn", "O", "Zn", "O", "Zn", "O", "Zn", "O", "Zn", "O", "Zn", "O", "Zn", "O", "Zn", "O", "Zn", "O", "Zn", "O", "Zn", "O", "Zn", "O", "Zn", "O", "Zn", "O", "Zn", "O", "Zn", "O", "Zn", "O", "Zn", "O", "Zn", "O", "Zn", "O", "Zn", "O", "Zn", "O", "Zn", "O", "Zn", "O", "Zn", "O", "Zn", "Zn", "Zn", "Zn", "O", "O", "O", "O", "O", "Zn", "Zn", "O", "Zn", "O", "Zn", "O", "Zn", "Zn", "Zn", "O", "O", "O", "O", "Zn", "O", "O", "O", "La", "Zn", "Zn", "O", "La", "La", "Sn", "La", "Sn", "Sn", "Sn", "Sn", "Sn", "Sn", "Sn", "Sn", "La", "La", "La", "Sn", "Sn", "Sn", "Sn", "Sn", "Sn", "Sn", "Sn", "Sn", "La", "La", "La", "Sn", "Sn", "Sn"], "cartesian_positions_angstrom": [[-6.418, -9.46, -14.621], [-3.225, -2.107, -14.689], [-6.465, -2.105, -14.69], [-3.219, -9.456, -14.58], [-6.577, -5.313, -14.291], [-3.207, -5.278, -14.321], [-4.861, -7.587, -12.327], [-1.621, -2.093, -11.804], [-4.864, -3.272, -11.983], [-6.798, -7.698, -11.098], [-2.91, -7.701, -11.093], [-8.103, -5.691, -10.986], [-8.099, -9.799, -10.921], [-4.86, -1.916, -10.218], [-1.622, -0.216, -10.076], [-4.848, -5.633, -9.843], [-6.492, -4.611, -9.423], [-3.21, -4.61, -9.405], [-3.08, -2.563, -9.408], [-6.639, -2.563, -9.409], [-3.291, -9.783, -9.255], [-6.43, -9.779, -9.255], [-3.667, -7.83, -9.239], [-6.047, -7.828, -9.24], [-6.508, -5.183, -7.5], [-3.204, -5.187, -7.49], [-3.229, -2.005, -7.502], [-6.488, -2.006, -7.503], [-3.186, -7.178, -7.44], [-6.53, -7.175, -7.443], [-3.25, -0.03, -7.424], [-6.467, -0.03, -7.423], [-4.858, -4.604, -6.573], [-1.616, -4.574, -6.529], [-4.859, -9.799, -6.526], [-8.097, -9.841, -6.507], [-4.858, -2.622, -6.582], [-1.62, -2.598, -6.535], [-4.859, -7.807, -6.535], [-8.096, -7.867, -6.507], [-1.619, -5.223, -4.666], [-8.097, -7.199, -4.652], [-4.858, -5.207, -4.686], [-4.858, -7.192, -4.671], [-8.097, -10.47, -4.643], [-4.858, -1.997, -4.695], [-4.858, -10.438, -4.664], [-1.619, -1.968, -4.67], [-3.239, -7.831, -3.74], [-3.239, -9.811, -3.74], [-6.478, -7.831, -3.74], [-6.478, -9.811, -3.74], [-6.478, -2.605, -3.74], [-6.478, -4.585, -3.74], [-3.239, -2.605, -3.74], [-3.239, -4.585, -3.74], [-6.478, -5.218, -1.87], [-6.478, -7.198, -1.87], [-3.239, -5.218, -1.87], [-3.239, -7.198, -1.87], [-6.478, -10.444, -1.87], [-3.239, -1.973, -1.87], [-3.239, -10.444, -1.87], [-6.478, -1.973, -1.87], [-8.097, -7.831, -0.935], [-8.097, -9.811, -0.935], [-4.858, -7.831, -0.935], [-4.858, -9.811, -0.935], [-4.858, -2.605, -0.935], [-4.858, -4.585, -0.935], [-1.619, -2.605, -0.935], [-1.619, -4.585, -0.935], [-4.858, -5.218, 0.935], [-4.858, -7.198, 0.935], [-1.619, -5.218, 0.935], [-8.097, -7.198, 0.935], [-4.858, -10.444, 0.935], [-1.619, -1.973, 0.935], [-8.097, -10.444, 0.935], [-4.858, -1.973, 0.935], [-6.478, -7.831, 1.87], [-6.478, -9.811, 1.87], [-3.239, -7.831, 1.87], [-3.239, -9.811, 1.87], [-3.239, -2.605, 1.87], [-3.239, -4.585, 1.87], [-6.478, -2.605, 1.87], [-6.478, -4.585, 1.87], [-3.239, -5.218, 3.74], [-3.239, -7.198, 3.74], [-6.478, -5.218, 3.74], [-6.478, -7.198, 3.74], [-3.239, -10.444, 3.74], [-6.478, -1.973, 3.74], [-6.478, -10.444, 3.74], [-3.239, -1.973, 3.74], [-4.86, -7.842, 4.662], [-4.857, -9.826, 4.704], [-8.097, -7.841, 4.623], [-8.097, -9.815, 4.661], [-1.62, -2.587, 4.685], [-1.626, -4.569, 4.662], [-4.857, -2.623, 4.663], [-4.851, -4.603, 4.693], [-4.854, -0.034, 6.485], [-1.668, -5.227, 6.499], [-4.821, -5.258, 6.549], [-1.614, -0.012, 6.57], [-8.111, -7.203, 6.487], [-4.842, -2.006, 6.558], [-4.877, -7.243, 6.564], [-1.637, -1.994, 6.6], [-6.491, -4.587, 7.367], [-3.21, -7.861, 7.415], [-6.54, -7.854, 7.425], [-6.503, -9.837, 7.483], [-6.47, -2.617, 7.485], [-3.201, -9.852, 7.496], [-3.249, -2.689, 7.506], [-3.228, -4.656, 7.572], [-6.587, -5.188, 9.162], [-3.432, -0.192, 9.246], [-6.247, -0.151, 9.3], [-3.173, -7.216, 9.272], [-6.646, -7.184, 9.307], [-6.365, -2.124, 9.418], [-3.378, -2.168, 9.438], [-3.169, -5.216, 9.502], [-1.616, 0.025, 10.024], [-4.975, -4.89, 10.283], [-8.035, -9.795, 10.403], [-4.895, -8.202, 10.407], [-4.895, -2.894, 10.489], [-8.165, -7.722, 10.482], [-1.501, -4.558, 10.445], [-1.646, -2.209, 10.995], [-6.382, -5.422, 12.209], [-3.096, -6.721, 12.728], [-7.828, -9.698, 12.916], [-4.771, -2.641, 13.176], [-4.596, -9.788, 13.342], [-2.716, -4.443, 14.728], [-6.065, -7.648, 15.016], [-2.864, -1.133, 15.211], [-6.122, -4.397, 15.264], [-6.165, -0.982, 15.269], [-2.923, -7.942, 15.306], [-4.383, -6.136, 17.633], [-1.186, -2.64, 17.758], [-7.644, -9.56, 17.582], [-7.639, -6.131, 17.866], [-4.413, -2.593, 18.114], [-4.435, -9.634, 17.881], [-6.044, -7.9, 20.099], [-2.763, -4.521, 20.132], [-6.007, -0.743, 20.124], [-6.077, -4.544, 20.102], [-2.837, -0.791, 20.176], [-2.788, -7.921, 20.097], [-4.398, -6.244, 22.52], [-1.139, -2.63, 22.364], [-7.653, -9.469, 22.697], [-7.643, -6.056, 22.665], [-4.384, -2.676, 22.578], [-4.423, -9.647, 23.598]]}}], "notes_on_the_results": {"notes": ["in cell 1 one or more of the contact's atoms have at least four O neighbours, as in their oxide, which the mixed layer's thickness can miss; the barrier is that of this reacted interface", "at electron barriers under 0.37 eV the Fermi level is inside r²SCAN's own conduction band, whose electrons may hold the barrier up", "a negative interface energy may mean that the two crystals gain by reacting, or may come from where a free chemical potential was put in its range. The barrier is that of the arrangements found, and another search could give a different one", "the search could add or remove atoms at the chemical potentials given, as if from a reservoir, and the interface energy includes what that gained; had the two crystals been their only source, with pure elements left over, the same cells would give 0.43 J/m², or less if those elements reacted in turn"]}, "run_times": ["structure search with the learned potential PET-MAD (165 atoms): 1,152 s on 16 vCPUs (AMD EPYC).", "r²SCAN relaxation in our DFT code (165 atoms): 308 s on 16 vCPUs (AMD EPYC).", "r²SCAN single point in our DFT code (165 atoms): 968 s on 16 vCPUs (AMD EPYC)."]}